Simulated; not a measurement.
{"formula": "Cu2SnSiAs4", "space_group": "I-4", "property": "electric field gradients and quadrupole couplings", "method": {"name": "r²SCAN", "program": "dft", "known_error": "In our tests on 74 crystals, 83 quadrupole couplings of various elements lay typically 10% from the measured ones, and within 25% four times in five, though small ones can be far off."}, "notes": ["The gradients are for atoms at rest. Vzz is the tensor's principal value of largest size. A coupling is the size of eQVzz/h, for the isotope's tabulated quadrupole moment Q (Stone, IAEA, INDC(NDS)-0833, 2021). A site's number counts its element's sites in the structure's order.", "Spin–orbit coupling is left out, which can move the gradients at and beside Sn. In our tests it moved some heavy elements' by next to nothing, and Bi's in Bi₂Se₃ by over half."], "caution": "Some of these results are doubtful; see the notes after them.", "values": {"sites": {"Cu1": {"Vzz_1e21_V_per_m2": -0.13, "asymmetry": 0.0, "Vzz_axis": "along c", "isotope": "63Cu", "quadrupole_coupling_size_MHz": 0.671, "highest_NQR_line_MHz": 0.335}, "Cu2": {"Vzz_1e21_V_per_m2": 0.62, "asymmetry": 0.0, "Vzz_axis": "along c", "isotope": "63Cu", "quadrupole_coupling_size_MHz": 3.28, "highest_NQR_line_MHz": 1.64}, "Sn": {"Vzz_1e21_V_per_m2": -1.43, "asymmetry": 0.0}, "Si": {"Vzz_1e21_V_per_m2": 0.31, "asymmetry": 0.0}, "As": {"Vzz_1e21_V_per_m2": -11.1, "asymmetry": 0.91, "isotope": "75As", "quadrupole_coupling_size_MHz": 83.8, "highest_NQR_line_MHz": 47.3}}}, "structure": {"cell": {"a": 5.628, "c": 11.114}, "sites": [["Cu", "2a", 0, 0, 0], ["Cu", "2c", 0, 0.5, 0.25], ["Sn", "2b", 0, 0, 0.5], ["Si", "2d", 0, 0.5, 0.75], ["As", "8g", 0.2274, 0.2284, 0.1349]], "relaxed_in": "r²SCAN", "starting_structure": "a calculated one from the Open Quantum Materials Database"}, "ground_state": {"method": "r²SCAN", "program": "dft", "energy_above_hull_meV_per_atom": 46, "magnetic_order": "none"}, "notes_on_the_results": {"notes": ["By Löwdin's projections, Cu1's d orbitals hold 9.67 electrons, and dxy + dx²−y² − (dxz + dyz)/2 − dz² is +0.05, with z along the axis of Vzz; Cu2's d orbitals hold 9.68 electrons, and dxy + dx²−y² − (dxz + dyz)/2 − dz² is −0.07, with z along the axis of Vzz. These counts move charge from anions to cations, so they compare only between sites with like neighbours, and to about 0.03 electron. A positive imbalance makes Vzz more positive, but uneven p orbitals, which aren't counted, often outweigh it.", "At Sn, Si and As, a coarser mesh of k-points may change the gradient by up to a quarter, or by 0.04 × 10²¹ V/m² where it is small.", "Where the asymmetry is near 1, Vzz's sign and axis say little."]}, "run_times": {"this_property": ["r²SCAN single point with electric field gradients, 2 runs (8 atoms): 18 s (1,024 k-points) and 33 s (2,304 k-points) on 16 vCPUs (AMD EPYC).", "r²SCAN single point (8 atoms, 600 k-points): 35 s on 4 vCPUs (AMD EPYC).", "Together these used 16 vCPU-minutes."]}}